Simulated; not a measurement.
{"formula": "YbBO3", "space_group": "R-3c", "property": "orbital make-up of the electronic states", "method": {"name": "r²SCAN, with Löwdin's projections of the states", "program": "our DFT code", "known_error": "In our tests on 61 crystals, our DFT code and VASP agreed within 0.05 eV on a centre and 1 point on a share nine times in ten, but another choice of orbitals often changes a share by 10 to 60% of itself, and typically moves a centre by 0.1 eV, or by 0.3 for an early metal's d and 0.7 for a metal's p."}, "notes": ["Our DFT code projects the states on free atoms' orbitals, made orthogonal by Löwdin's method, and our own script averages over energy, so counts and shares are approximate.", "A shell's centre is the mean energy of the middle 80% of its filled states, over all its element's atoms, and its marks are the means around their 10% and 90% points. Its count includes its share of the bonds, so a formally empty shell has one too.", "What a shell has below the lowest energy that is counted, as in the 2s bands of N, O and F, is left out, so its count can be short.", "Energies are from the valence-band top, and states are counted down to −12 eV. A shell may have gaps between its marks, so its centre is a mean and needn't be a level. Weight in a distant band can pull a mark far out, and the centre too.", "The shares of the highest filled and the lowest empty state are means over any states that are degenerate with them. Those within 0.3 eV can differ, since a flatter band nearby can outweigh that state.", "The rest of the states lies in shells that aren't named, such as most elements' outer s, or in no orbital, as between the atoms. Most metals' empty p shells aren't projected on, so their neighbours' counts and shares take in part of that weight.", "The d shell of Yb is wide enough to take in part of the neighbours' states, so its weight in the filled states can be too high.", "These states are calculated without spin–orbit coupling, which would split Yb 4f.", "The remaining notes are on the crystal's structure and ground state.", "The measured crystal that matches it was made under high pressure, and may be only metastable at normal pressure.", "A real form can lie above another if it is made at high pressure or temperature. DFT can also misrank two forms, as r²SCAN puts rutile above anatase, and hcp Co above bcc.", "r²SCAN binds trivalent Yb too weakly, by about 0.6 eV for each Yb atom beyond its usual error, and divalent YbCl₂ by 0.4, in our tests against measurement. It also puts Yb's filled 4f levels too high, which narrows the gap of a compound of divalent Yb or closes it.", "Beside the open 4f shell of trivalent Ce, Eu or Yb, the gap in r²SCAN usually opens at the 4f levels, and was 4 to 8 times too narrow in our tests on five oxides.", "r²SCAN can choose the wrong magnetic order, or give one to a crystal that really has none."], "caution": "The crystal's structure or ground state is in some doubt; see the notes after the results.", "values": {"filled_shells": {"Yb 5d": {"electrons_per_atom": 1.1, "centre_eV": -3.61, "lower_mark_eV": -5.9, "upper_mark_eV": -1.4}, "Yb 4f": {"electrons_per_atom": 13.0, "centre_eV": -1.44, "lower_mark_eV": -2.5, "upper_mark_eV": -0.4}, "B 2p": {"electrons_per_atom": 1.0, "centre_eV": -4.74, "lower_mark_eV": -5.4, "upper_mark_eV": -3.3}, "O 2p": {"electrons_per_atom": 4.9, "centre_eV": -3.01, "lower_mark_eV": -5.7, "upper_mark_eV": -0.9}}, "shares_within_0.3_eV_of_the_valence_band_top_percent": {"Yb 4f": 66, "O 2p": 32, "Yb 5d": 1, "the rest": 1}, "shares_within_0.3_eV_of_the_conduction_band_bottom_percent": {"Yb 4f": 91, "O 2p": 7, "the rest": 1}, "shares_of_the_highest_filled_state_percent": {"O 2p": 49, "Yb 4f": 49, "the rest": 1}, "shares_of_the_lowest_empty_state_percent": {"Yb 4f": 96, "O 2p": 3, "the rest": 1}, "other_spins_edge_below_the_valence_band_top_eV": 0.21, "other_spins_edge_above_the_conduction_band_bottom_eV": 4.82, "top_and_bottom_have_opposite_spins": false}, "structure": {"cell": {"a": 4.924, "c": 16.302}, "sites": [["Yb", "6b", 0, 0, 0], ["B", "6a", 0, 0, 0.25], ["O", "18e", 0.2798, 0, 0.25]], "relaxed_in": "r²SCAN", "starting_structure": "a measured one from the Crystallography Open Database"}, "ground_state": {"method": "r²SCAN", "program": "our DFT code", "energy_above_hull_meV_per_atom": 35, "magnetic_order": "ferromagnetic", "kind_of_order_is_decided_in_this_method": false}, "notes_on_the_results": {"notes": ["The remaining notes are on the crystal's structure and ground state.", "The crystal lies 35 meV per atom above another structure of this formula, one built by analogy with a form of ErBO₃, in space group C2/c.", "The magnetic order is undecided, since the lowest states are too close to rank with confidence.", "A distortion to a lower symmetry strains the crystal by up to 0.8% and shifts atoms by up to 0.02 Å, which is averaged out in the structure that is given."]}, "run_times": {"this_property": ["Our DFT code, r²SCAN single point with density of states (10 atoms, 384 k-points, 2,250-point k-mesh for the density of states, spin-polarised): 1.8 min on 16 vCPUs (AMD EPYC)."]}}